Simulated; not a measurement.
{"formula": "C2H8CaN8O6", "space_group": "C2/c", "property": "electric field gradients and quadrupole couplings", "method": {"name": "r²SCAN+rVV10", "program": "dft", "known_error": "In our tests on 74 crystals, 83 quadrupole couplings of various elements lay typically 10% from the measured ones, and within 25% four times in five, though small ones can be far off."}, "notes": ["The gradients are for atoms at rest. Vzz is the tensor's principal value of largest size. A coupling is the size of eQVzz/h, for the isotope's tabulated quadrupole moment Q (Stone, IAEA, INDC(NDS)-0833, 2021). A site's number counts its element's sites in the structure's order.", "Our tests had no ²H, and no ¹⁴N in a molecule. Where water or a CH₃, NH₃ or NH₄ group turns, a measured coupling is an average, and can be far smaller.", "The remaining notes are on the crystal's structure and ground state.", "The gap in r²SCAN+rVV10 is typically 20 to 30% too narrow, by our tests."], "caution": "Some of these results are doubtful; see the notes after them.", "structure": {"cell": {"a": 11.479, "b": 5.586, "c": 15.054, "beta": 107.07}, "sites": [["Ca", "4e", 0, 0.0196, 0.25], ["C", "8f", 0.0341, 0.1049, 0.4969], ["O", "8f", 0.1031, 0.2273, 0.6576], ["O", "8f", 0.1457, 0.3192, 0.2546], ["O", "8f", 0.1635, 0.2062, 0.8481], ["N", "8f", 0.0515, 0.1987, 0.4202], ["N", "8f", 0.0921, 0.2461, 0.5697], ["N", "8f", 0.1186, 0.3937, 0.4471], ["N", "8f", 0.1437, 0.4264, 0.5366], ["H", "8f", 0.1294, 0.4671, 0.2189], ["H", "8f", 0.152, 0.3588, 0.8766], ["H", "8f", 0.2339, 0.1279, 0.8905], ["H", "8f", 0.2344, 0.3097, 0.2793]], "relaxed_in": "r²SCAN+rVV10", "starting_structure": "a calculated one from the Materials Cloud three-dimensional crystals database, as copied in the data set Massive Atomic Diversity"}, "values": {"sites": {"Ca": {"Vzz_1e21_V_per_m2": -1.35, "asymmetry": 0.25, "isotope": "43Ca", "quadrupole_coupling_size_MHz": 1.33, "highest_NQR_line_MHz": 0.284}, "C": {"Vzz_1e21_V_per_m2": 1.48, "asymmetry": 0.36}, "O1": {"Vzz_1e21_V_per_m2": 26.4, "asymmetry": 0.2, "isotope": "17O", "quadrupole_coupling_size_MHz": 16.3, "highest_NQR_line_MHz": 4.86}, "O2": {"Vzz_1e21_V_per_m2": -15.1, "asymmetry": 0.73, "isotope": "17O", "quadrupole_coupling_size_MHz": 9.33, "highest_NQR_line_MHz": 2.58}, "O3": {"Vzz_1e21_V_per_m2": -14.2, "asymmetry": 0.75, "isotope": "17O", "quadrupole_coupling_size_MHz": 8.78, "highest_NQR_line_MHz": 2.42}, "N1": {"Vzz_1e21_V_per_m2": -8.24, "asymmetry": 0.53, "Vzz_axis": "at 63° to its shortest bond (to N)", "isotope": "14N", "quadrupole_coupling_size_MHz": 4.07, "highest_NQR_line_MHz": 3.59}, "N2": {"Vzz_1e21_V_per_m2": -5.57, "asymmetry": 0.55, "Vzz_axis": "at 90° to its shortest bond (to O)", "isotope": "14N", "quadrupole_coupling_size_MHz": 2.75, "highest_NQR_line_MHz": 2.44}, "N3": {"Vzz_1e21_V_per_m2": -8.22, "asymmetry": 0.66, "Vzz_axis": "at 56° to its shortest bond (to N)", "isotope": "14N", "quadrupole_coupling_size_MHz": 4.06, "highest_NQR_line_MHz": 3.72}, "N4": {"Vzz_1e21_V_per_m2": 7.83, "asymmetry": 0.82, "Vzz_axis": "at 45° to its shortest bond (to N)", "isotope": "14N", "quadrupole_coupling_size_MHz": 3.87, "highest_NQR_line_MHz": 3.69}, "H1": {"Vzz_1e21_V_per_m2": 3.74, "asymmetry": 0.13, "isotope": "2H", "quadrupole_coupling_size_MHz": 0.258, "highest_NQR_line_MHz": 0.202}, "H2": {"Vzz_1e21_V_per_m2": 3.41, "asymmetry": 0.14, "isotope": "2H", "quadrupole_coupling_size_MHz": 0.236, "highest_NQR_line_MHz": 0.185}, "H3": {"Vzz_1e21_V_per_m2": 3.66, "asymmetry": 0.14, "isotope": "2H", "quadrupole_coupling_size_MHz": 0.253, "highest_NQR_line_MHz": 0.198}, "H4": {"Vzz_1e21_V_per_m2": 3.61, "asymmetry": 0.15, "isotope": "2H", "quadrupole_coupling_size_MHz": 0.249, "highest_NQR_line_MHz": 0.196}}}, "ground_state": {"method": "r²SCAN+rVV10", "program": "dft", "energy_above_hull_meV_per_atom": 331, "magnetic_order": "none"}, "notes_on_the_results": {"notes": ["By Löwdin's projections, N1's p orbital along the axis of Vzz holds 1.51 electrons, and the two across it 1.12 each on average; N3's p orbital along the axis of Vzz holds 1.45 electrons, and the two across it 1.08 each on average; N4's p orbital along the axis of Vzz holds 0.93 electrons, and the two across it 1.35 each on average. These counts move charge from anions to cations, so they compare only between sites with like neighbours, and to about 0.03 electron. In our tests such counts followed large changes of a gradient, but not always those of about 10%.", "Where the asymmetry is near 1, Vzz's sign and axis say little."]}, "run_times": {"this_property": ["r²SCAN+rVV10 single point with electric field gradients (50 atoms, 120 k-points): 15 s on 16 vCPUs (AMD EPYC).", "r²SCAN+rVV10 single point (50 atoms, 120 k-points): 24 s on 16 vCPUs (AMD EPYC).", "Together these used 10 vCPU-minutes."]}}